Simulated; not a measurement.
{"film": "amorphous In–Ga–Sn–Zn oxide (In:Ga:Sn:Zn = 2:1:1:2)", "defect": "one H in an oxygen vacancy", "series": "Single H atoms in oxygen vacancies in amorphous In–Ga–Sn–Zn oxide (In:Ga:Sn:Zn = 2:1:1:2), from site to site", "method": "Plane-wave PAW DFT in our DFT code, at the one k-point (¼, ¼, ¼) and at the film's own fixed lattice. r²SCAN found the structures, with the middle of a smooth cutoff at 330 eV in the searches and then at 540 eV. HSE06, DD-PBE0 and HISS are single points at those structures, at 510 eV. DD-PBE0 has 1/ε∞ = 0.259 of exact exchange, by the film's calculated ε∞, and HISS is a double range-separated hybrid. An even number of electrons was relaxed without spin, and then tested for a lower magnetic state in r²SCAN, but in the hybrids only at saddles with a narrow gap. \"HSE06, relaxed\" is no single point, but has each structure converged again in HSE06. At each charge DFT relaxed starting structures about the site, and for a full shell that stayed there a learned potential proposed more. The lowest form at the site was taken, which needn't be the lowest in the cell. Where hops were searched, it then settled, step by step, into any lower minimum that it reaches with its electrons kept, either over less than 0.2 eV or, if that minimum is no hop away, by a way no higher than its lowest hop. Values are for the settled form unless they say otherwise. Only forms with the H on metal were searched, and a hydroxyl beside trapped electrons may lie lower, as one did by 1.1 eV in r²SCAN in a cell of amorphous SnO₂. Further electrons count as the defect's if a metal within 4.2 Å of the H has a good share of them, so their trap may be a new bond beside it. Some starts at −1 moved metals, an O or the H by 1 to 3 Å to make room for one, and how fast such a form arises is unknown. The learned potential followed up only the first round of those starts, and only where that gave a new or lower form. A formation energy has the Fermi level at the conduction edge, counts O from ½O₂ and H from ½H₂ at rest, and has Kumagai and Oba's correction for a charge's images. A level (q/q′) is the Fermi level at which those charges tie. Levels are counted from the same method's conduction edge in the perfect cell, with its atoms at rest, so a negative one is in the gap and a positive one in the band. That edge is at Γ, from a 2×2×2 mesh. Electrons that spread over more than a quarter of the atoms are the band's, and give no value. Atoms' shares and charges, lengths and harmonic wavenumbers are r²SCAN's. A free energy adds the ideal gas and three modes for each atom that comes or goes, and no other change in the film's vibrations or edges. To see whether the glass itself had relaxed, each full shell's form was undone, with any missing O put back in the best of up to 25 holes. A form one hop away wasn't, and may include such a gain. It's the end of one of the lowest few hops, and others may end lower. A metal counts as bonded to O and to H within 2.65 and 2.45 Å for In, 2.35 and 2.2 Å for Ga, 2.6 and 2.35 Å for Sn and 2.5 and 2.25 Å for Zn. A bond to O is broken or made if it passes that by 0.15 Å on both sides. Coordinates are in Å from the O, the vacant site, the H or the middle of two H.", "film's_making": "The film is modelled by 6 cubic and periodic cells of 145 atoms, with no surface and no hydrogen of their own. They're fully oxidised (In at +3, Ga at +3, Sn at +4, Zn at +2), so no cation dopes them, and they have no carriers. A learned potential cooled each from a melt, at 30 K/ps from 1,900 to 700 K, at no pressure. Its cations began mixed at random, and cells so small can't show whether they would separate. 1 more of this film's cells was dropped for beginning to crystallise. r²SCAN relaxed the cells to zero pressure, though a cube keeps a shear stress, mostly of 1 to 2 GPa, and aged them: it put a vacancy (neutral, and +2) or a proton at each O, or a hydride beside each metal atom, relaxed, undid that and relaxed again, and kept forms that were over 0.04 eV lower with no O–O or metal–metal bond. A wider search can still find lower ones. A sputtered or ALD film isn't made so, and its structure may differ.", "known_errors": "A random sample of defects was repeated, across some tens of amorphous oxides of In or Sn with various other cations. At the same structures, 34 r²SCAN levels differed in VASP by 0.03 eV, and 70 formation energies by 0.05 (root mean squares; 2 and 4% of the gap). From each method's conduction edge, 136 levels lay on average 0.53 eV higher in r²SCAN than in the RPA with G₀W₀'s edge, and 0.38 higher in HSE06 (20 and 14% of G₀W₀'s gap). DD-PBE0's and HISS's differed from the RPA's by 2 and 4% of it (root mean squares), though their gaps are 19 and 23% wider. None of those was a one-electron level, or that of a hydroxyl's own search. The following tests are of the same methods in amorphous In–Ga–Zn oxides, and not in this film. At 34 sites r²SCAN's search was repeated with twice the effort and another seed. Of their 60 forms, 49 kept their energy within 0.05 eV. Seven came out lower, by up to 0.4 eV (about 30% of r²SCAN's gap), and four higher, by up to 0.75. Forms in five compositions were relaxed again in cells eight times as large, in r²SCAN at the lower cutoff and with no new search. Some bare vacancies then gave their electrons to the band, and fell by 0.4 to 1.5 eV (30% of r²SCAN's gap or more), so the small cell can hold forms that a film wouldn't. They were all three neutral ones whose filled level lay within 0.3 eV of the conduction edge, three of 13 from there to 0.7, and seven of nine at +1 within 0.6, but none of 13 deeper forms. With electrons kept at the defect, 39 levels moved by 0.05 eV (root mean square; 4% of that gap), and 81 formation energies by 0.06, but 20 others, in which more than five atoms move over 0.5 Å, by 0.18 (15%). Those tests were made before starts that rearrange the film were added at −1. With about twice the starts, that form's energy then stayed within 0.05 eV at 11 of 16 sites, fell at two, by up to 0.7 eV (about half of r²SCAN's gap), and rose at three, by up to 0.5. In cells eight times as large, 20 forms with two electrons trapped beside one H were relaxed again too. Five of the nine whose filled level lay over r²SCAN's conduction edge or within 0.3 eV of it gave them to the band, but none of 11 deeper ones. With their electrons kept, their levels moved by 0.05 eV (root mean square; 3% of r²SCAN's gap).", "lab_check": "Nothing that this method gives for defects in this film has been checked against measurements. Against six measured amorphous oxides with Sn or Mg, HSE06's gaps were on average 31% too narrow, and HISS's and DD-PBE0's 12 and 15% off (root mean squares). What follows is of the same method in oxides of In, Ga and Zn alone. We found no measured thermodynamic level or formation energy of this defect in an amorphous film, so those and their trends with composition are unchecked. In crystalline ZnO, r²SCAN makes H on an O site a shallow donor, as is observed. Five of hydrogen's harmonic wavenumbers in crystalline ZnO and In₂O₃ were 5.3% from measured ones in r²SCAN (root mean square, with the stretches' anharmonicity taken out), which just misses our bar of 5%. This defect's two were 8% low and 5% high. HSE06's gap of amorphous InGaZnO₄ is 21% under measured ones, and DD-PBE0's and HISS's are 8 to 9% over.", "cell": {"atoms": "In20 Ga10 Sn10 Zn20 O85", "side_Å": 12.21, "film's_density_g/cm³": 6.36}, "site": "cell 6, site 74 (In2SnZn), an O that was chosen at random, apart from its cell's others", "that_O_in_the_perfect_film": {"its_metals_(and_how_many_O_each_has)": "Sn at 2.02 Å (6 O), In at 2.12 Å (5 O), Zn at 2.20 Å (5 O), In at 2.33 Å (5 O)", "Bader_charge_e": -1.29, "electron's_potential_energy_over_the_mean_at_O_eV": 0.37, "atoms_within_3.5_Å_xyz": "O 0.00 0.00 0.00; Sn 1.12 -1.07 1.29; In 0.44 1.22 -1.68; Zn -1.90 0.93 0.61; In -1.45 -1.28 -1.29; O -1.67 0.81 -1.72; O -2.39 -1.17 0.55; O 0.31 -2.81 0.51; O 0.37 -1.77 -2.24; O -0.96 1.89 2.03; O 2.65 -1.28 -0.11; O 1.67 0.50 2.44; O 2.29 1.94 -0.66; O -0.41 -1.35 2.82; In 2.39 -1.07 -2.22"}, "cell's_gap_eV": {"r²SCAN": 0.88, "HSE06": 1.97, "DD-PBE0": 2.75, "HISS": 2.88, "HSE06, relaxed": 2.05}, "calculated_static_permittivity_in_the_correction": 14.9, "charges": [{"charge": "+1", "starting_structures": "24", "hydrogen_is": "H on metal", "hydrogen": [{"nearest_O_Å": 2.624, "its_metals": "Sn at 1.77 Å (5 O), In at 2.42 Å (5 O)", "Bader_charge_e": -0.42}], "from_the_chosen_site_Å": 0.34, "film's_change": {"furthest_move": "O by 0.43 Å", "bonds_broken": "1 In–O", "bonds_made": "1 In–O and 1 Zn–O"}, "atoms_within_3.5_Å_xyz": "H 0.00 0.00 0.00; Sn 0.85 -1.10 1.10; In 0.20 1.24 -2.06; O -1.83 0.86 -1.67; Zn -2.44 0.95 0.48; O 0.04 -1.57 -2.19; O 1.40 0.45 2.32; O 2.41 -1.31 -0.26; O -1.21 1.78 1.74; O -2.60 -1.14 0.24; O 1.95 1.88 -0.90; O 0.07 -2.86 0.36; In -2.01 -1.25 -1.77; O -0.70 -1.39 2.62; In 2.12 -1.13 -2.35", "H's_wavenumbers_cm⁻¹": [1627, 746, 654], "formation_energy_eV": {"r²SCAN": 2.32, "HSE06": 2.31, "DD-PBE0": 2.65, "HISS": 2.91, "HSE06, relaxed": 2.35}, "of_which_the_images'_correction_in_r²SCAN_eV": 0.09, "a_lower_form_one_hop_away": {"hop": "from H on metal to a hydroxyl", "barrier_in_r²SCAN_eV": 1.49, "formation_energy_eV": {"r²SCAN": 1.95, "HSE06": 1.94, "DD-PBE0": 2.31, "HISS": 2.81, "HSE06, relaxed": 1.97}}, "to_add_for_a_free_energy_eV": {"for its H, against 0.05 bar of H₂": {"100 °C": 0.3, "250 °C": 0.42}, "note": "Those two gases can't be in equilibrium together. In H₂, water sets a far lower potential for O, which wasn't calculated."}}, {"charge": "0", "starting_structures": "10, of which 8 gave electrons to the conduction band", "hydrogen_is": "H on metal", "hydrogen": [{"nearest_O_Å": 2.594, "its_metals": "Sn at 1.84 Å (5 O), In at 2.10 Å (4 O)", "Bader_charge_e": -0.45}], "trapped_electrons": {"of_the_highest_filled_level": "In with 5 O has 20% (and gains 0.31 e), In with 4 O has 17% (and gains 0.34 e)", "closest_of_those_metals": "In–In at 2.82 Å, against 3.06 in the perfect film"}, "from_the_chosen_site_Å": 0.29, "film's_change": {"furthest_move": "O by 2.44 Å", "move_over_0.5_Å": "5 O, 2 In and 1 Sn", "bonds_broken": "6 In–O, 1 Ga–O and 1 Zn–O", "bonds_made": "7 In–O and 3 Zn–O"}, "trapped_electrons'_Kohn–Sham_level_eV": {"r²SCAN": -0.3, "HSE06": -0.9, "DD-PBE0": -1.64, "HISS": -1.55, "HSE06, relaxed": -0.94}, "formation_energy_eV": {"r²SCAN": 3.45, "HSE06": 3.4, "DD-PBE0": 3.41, "HISS": 3.78, "HSE06, relaxed": 3.4}}, {"charge": "−1", "starting_structures": "123, of which 77 gave electrons to the conduction band, 3 trapped their charge elsewhere in the film and 1 were passed over, as undoing such a form left the glass itself lower", "hydrogen_is": "H on metal", "hydrogen": [{"nearest_O_Å": 2.525, "its_metals": "Sn at 1.76 Å (5 O)", "Bader_charge_e": -0.45}], "trapped_electrons": {"of_the_highest_filled_level": "In with 4 O has 19% (and gains 0.53 e), In with 4 O has 18% (and gains 0.54 e)", "closest_of_those_metals": "In–In at 2.63 Å, against 3.06 in the perfect film"}, "from_the_chosen_site_Å": 0.26, "film's_change": {"furthest_move": "O by 2.53 Å", "move_over_0.5_Å": "5 O, 1 Sn and 1 In", "bonds_broken": "4 In–O, 1 Ga–O and 1 Zn–O", "bonds_made": "6 In–O and 1 Zn–O"}, "atoms_within_3.5_Å_xyz": "H 0.00 0.00 0.00; Sn 1.05 -0.99 1.02; O -1.67 1.05 -1.58; In 0.44 1.48 -2.01; Zn -2.25 1.08 0.54; O 1.63 0.58 2.05; O -2.49 -1.01 0.28; In -1.88 -1.08 -1.72; O 0.24 -2.76 0.33; O 2.48 -1.23 -0.48; O -1.11 1.97 1.83; O -0.49 -1.31 2.57; O 0.01 -1.70 -2.40; O 2.21 2.17 -0.77; In 1.91 -0.60 -2.66", "H's_wavenumbers_cm⁻¹": [1725, 719, 674], "trapped_electrons'_Kohn–Sham_level_eV": {"r²SCAN": -0.19, "HSE06": -0.81, "DD-PBE0": -1.54, "HISS": -1.38, "HSE06, relaxed": -0.89}, "formation_energy_eV": {"r²SCAN": 3.93, "HSE06": 3.57, "DD-PBE0": 3.24, "HISS": 3.52, "HSE06, relaxed": 3.53}, "of_which_the_images'_correction_in_r²SCAN_eV": 0.13, "to_add_for_a_free_energy_eV": {"note": "Those two gases can't be in equilibrium together. In H₂, water sets a far lower potential for O, which wasn't calculated."}}], "level_(+1/−1)_from_the_conduction_edge_eV": {"r²SCAN": 0.81, "HSE06": 0.63, "DD-PBE0": 0.3, "HISS": 0.31, "HSE06, relaxed": 0.59}, "that_level_with_the_lower_forms_one_hop_away_eV": {"r²SCAN": 0.99, "HSE06": 0.82, "DD-PBE0": 0.47, "HISS": 0.36, "HSE06, relaxed": 0.78}, "stable_charge_at_the_conduction_edge,_before_any_hop": {"r²SCAN": "+1", "HSE06": "+1", "DD-PBE0": "+1", "HISS": "+1", "HSE06, relaxed": "+1"}, "those_methods_agree_on_it": true, "formation_energy_of_this_site's_vacancy_with_no_H,_before_any_settling_elsewhere,_by_charge_eV": {"+2": {"r²SCAN": 2.22, "HSE06": 2.59, "DD-PBE0": 3.31, "HISS": 3.92, "HSE06, relaxed": 2.67}, "0": {"r²SCAN": 2.82, "HSE06": 2.56, "DD-PBE0": 2.59, "HISS": 2.97, "HSE06, relaxed": 2.55}}, "energy_of_filling_it_from_H₂,_for_each_H,_with_electrons_at_the_conduction_edge_eV": {"from charge 0 to +1": {"r²SCAN": -0.5, "HSE06": -0.26, "DD-PBE0": 0.06, "HISS": -0.06, "HSE06, relaxed": -0.2}, "from charge +2 to +1": {"r²SCAN": 0.1, "HSE06": -0.29, "DD-PBE0": -0.66, "HISS": -1.0, "HSE06, relaxed": -0.32}}, "notes": ["At charge 0, in r²SCAN, the highest filled level lies over the conduction edge or within 0.6 eV of it, so in a larger cell the band may take its electrons.", "At charge 0, the program warns of unconfirmed_state in r²SCAN, HSE06, DD-PBE0, HISS and relaxed HSE06.", "At charge −1, in r²SCAN, the highest filled level lies over the conduction edge or within 0.3 eV of it, so in a larger cell the band may take its electrons.", "At charge −1, the film doesn't go back once the defect is undone, but in r²SCAN stays 0.48 eV over where it began."], "note_on_the_runs": "A run of rough relaxations has up to four, with the time of all and the steps of the longest.", "run_times": ["rough r²SCAN relaxations of a search, in our DFT code, 81 runs (145 atoms): 64 to 2,051 s each on 4 vCPUs (AMD EPYC, AMD EPYC 9755, Intel Xeon).", "relaxations with a learned potential, and not DFT, 2 runs (145 atoms): 4 to 8 s each on one shared H100.", "r²SCAN relaxation and single point, in our DFT code, 6 runs (145 atoms): 147 to 547 s each on 8 vCPUs (AMD EPYC, AMD EPYC 9755, Intel Xeon).", "single points in HSE06, DD-PBE0, HISS, with the search for lower states, in our DFT code, 5 runs (145 atoms): 43 to 169 s each on one H100.", "HSE06 relaxation and single point, in our DFT code, 5 runs (145 atoms): 26 to 66 s each on one H100.", "r²SCAN force constants by finite differences, in our DFT code, 3 runs (145 atoms): 148 to 464 s each on 8 vCPUs (AMD EPYC, AMD EPYC 9755, Intel Xeon).", "the molecule O₂ in each method, in our DFT code (2 atoms): 82 s on one H200.", "the molecule H₂ in each method, in our DFT code (2 atoms): 61 s on one H200.", "single points in r²SCAN, HSE06, DD-PBE0, HISS, with the search for lower states, in our DFT code (145 atoms): 96 s on one H100.", "single points in HSE06, with the search for lower states, in our DFT code (145 atoms): 41 s on one H100."]}